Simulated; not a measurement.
{"formula": "CoAsTe", "space_group": "P2_13", "property": "band gap", "method": {"name": "HSE06, without phonons or spin–orbit coupling, but for the values that name the coupling", "program": "dft", "known_error": "In our tests on eight compounds of Cr, Fe, Co or Ni without moments, HSE06's gap was always wider than the measured one, by 0.5 to 2.3 eV, about as much as it lay above plain r²SCAN's."}, "notes": ["If this gap lies between the filled and the empty d levels of Co, HSE06 may overstate it, since in pyrite it sets such levels over 1 eV farther apart than GW does (Zhang and Jiang, 2021, Front. Chem. 9, 747972).", "HSE06's band edges were sought on its k-mesh, at points where the ground state's bands lie at or near their edges, and where its own levels pointed to a narrower gap. So a place that symmetry doesn't fix is usually taken from those bands, and is only rough.", "The change that spin–orbit coupling makes to the gap is from HSE06 made self-consistent with it.", "Coordinates of k are in the reciprocal axes of the conventional cell."], "caution": "The crystal's structure or ground state is in some doubt; see the notes after the results.", "values": {"band_gap_eV": 1.03, "gap_type": "indirect", "valence_top_at": "near k = (0.33, 0.32, 0)", "conduction_bottom_at": "Γ", "least_direct_gap_eV": 1.17, "least_direct_gap_at": "near k = (0.22, 0, 0.04)", "band_gap_with_spin_orbit_eV": 0.98, "least_direct_gap_with_spin_orbit_eV": 1.15}, "structure": {"cell": {"a": 5.989}, "sites": [["Co", "4a", 0.2605, 0.2605, 0.2605], ["As", "4a", 0.8757, 0.8757, 0.8757], ["Te", "4a", 0.6237, 0.6237, 0.6237]], "relaxed_in": "r²SCAN", "starting_structure": "a calculated one from the Alexandria database"}, "ground_state": {"method": "r²SCAN", "program": "dft", "energy_above_hull_meV_per_atom": 33, "band_gap_eV": 0.58, "band_gap_with_spin_orbit_eV": 0.54, "magnetic_order": "none"}, "notes_on_the_results": {"notes": ["The remaining notes are on the crystal's structure and ground state.", "Another structure of this formula, one built by analogy with a form of CoAsSe, in space group Pbca, lies 33 meV per atom below the crystal."]}, "run_times": {"this_property": ["HSE06 single point with band energies, 2 runs (12 atoms): 31 s (3×3×3 k-mesh, bands at 3 k-points) and 1.9 min (5×5×5 k-mesh, bands at 8 k-points) on 16 vCPUs (Intel Xeon).", "HSE06 single point (12 atoms, 5×5×5 k-mesh): 59 s on 16 vCPUs (Intel Xeon).", "HSE06+SOC single point with band energies (12 atoms, 3×3×3 k-mesh, bands at 3 k-points): 4.8 min on 32 vCPUs (Intel Xeon).", "Together these used 3.4 vCPU-hours."]}}